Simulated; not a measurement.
{"formula": "TiGeO4", "space_group": "P2_1/c", "property": "point defect", "of": {"defect": "Ge vacancy"}, "method": {"name": "HSE06 supercell at one k-point, with the atoms held where r²SCAN left them after a search in PBEsol, and corrected for its size", "program": "VASP 6.6.1, with our DFT code for the band gap and the permittivities, and pydefect 0.10.1 for the correction"}, "notes": ["Charges from +2 to −4 were calculated, in a supercell of 96 atoms whose images lie 10.7 Å apart. There, at one mean-value k-point, away from Γ, VASP relaxed 59 defect structures with PBEsol, and then, with r²SCAN, the best at each charge that the defect held. A relaxation stops, often at its first step in the second functional, once it is predicted to gain under 4 meV more in the first or 8 meV in the second, and that gain is counted. One that runs out of steps may have up to 50 meV left. The size correction (after Kumagai and Oba) uses a static permittivity of 33 to 188 by axis.", "At a charge of −2 or above, the vacancy's holes can bond the anions around it in many ways. So further starting structures brought those anions together, or moved one towards the empty site. The most promising new structures, if any, were also relaxed in r²SCAN, and count where it finds them clearly lower. A still lower one isn't ruled out.", "Only the nearest neighbours are listed, so longer bonds may be left out.", "In such a compound of Ti, HSE06's gap may be too wide as well as too narrow, and the levels' depths err with it.", "The remaining notes are on the crystal's structure and ground state.", "The gap in r²SCAN is typically 20 to 30% too narrow, by our tests."], "caution": "Some of these results are doubtful; see the notes after them.", "values": {"host_band_gap_eV": 3.22, "stable_charges": null, "transition_levels": [{"charges": "+1/-1", "above_valence_band_eV": null, "below_conduction_band_eV": null}, {"charges": "-1/-4", "above_valence_band_eV": 1.06, "below_conduction_band_eV": 2.16}]}, "structure": {"cell": {"a": 5.373, "b": 4.492, "c": 5.347, "beta": 113.47}, "sites": [["Ti", "2a", 0, 0, 0], ["Ge", "2d", 0.5, 0, 0.5], ["O", "4e", 0.1603, 0.1864, 0.3554], ["O", "4e", 0.3534, 0.7023, 0.6571]], "relaxed_in": "r²SCAN", "starting_structure": "a calculated one from the Alexandria database"}, "ground_state": {"method": "r²SCAN", "program": "our DFT code", "energy_above_hull_meV_per_atom": 46, "magnetic_order": "none"}, "notes_on_the_results": {"notes": ["VASP then ran HSE06 on seven of the defect's structures and on the perfect cell, with the atoms held. Those are the states that were stable in r²SCAN or might become so, and the hybrid hasn't tested any other charge. The valence-band top is the perfect cell's highest level, moved by r²SCAN's step from its k-point to the true top, and the gap of 3.2 eV is HSE06's by our DFT code.", "At a charge of 0 its lowest structure was run only without spin, between two states that have spin. So a lower state there may have been missed, and the level that skips it isn't settled.", "A hybrid can put a charge's structures and spins in another order than r²SCAN does, and tends to favour bonds between anions. So any other one that r²SCAN had relaxed was to be repeated too, if by r²SCAN's differences of energy it would come within 0.2 eV of being stable in HSE06, or within 0.8 eV where it has more such bonds than r²SCAN's choice. That added two runs, at a charge of 0. For the charge of 0, a state with one more such bond and no unpaired electron lies 0.07 eV below the first one that HSE06 ran, and takes its place. r²SCAN had put it 0.10 eV above its own choice.", "As the Fermi level rises through the gap, the defect's charge seems to go from +1 to −1, then −4. (+1/−1) isn't settled, and came out 1.03 eV above the valence-band top and 2.19 eV below the conduction-band bottom. It takes more than one electron at once, but there the charge 0 lies 0.07 eV higher, so near that a negative U isn't shown. (−1/−4) lies 1.06 eV above the valence-band top and 2.16 eV below the conduction-band bottom. It takes more than one electron at once (negative U), and there the charge −2 lies 0.41 eV higher and −3 lies 0.66 eV higher.", "Counting from the valence-band top, the study from r²SCAN's energies, in the same gap, has (+1/−4) at 0.96 eV.", "At a charge of −4, its 6 nearest O (at first 1.87 to 1.91 Å away) move about 0.15 Å outwards. At a charge of −1, with one unpaired electron and 90% of the atoms' spin on two O, one O atom nearby moves 1.0 Å, and then has 1 O at 1.33 Å. At a charge of +1, with one unpaired electron and 92% of the atoms' spin on three O, one O atom nearby moves 1.6 Å towards the site, and then has 2 O at 1.35 to 1.39 Å.", "At a charge of +1, HSE06 leaves a force of 1.6 eV/Å, net of any in the perfect cell, on an atom, so that state might gain up to some tenths of an eV by relaxing."], "on_the_method": {"known_error": "This sort of defect wasn't checked systematically, but donors' levels deeper than 0.1 eV were 0.3 eV from measured ones on average, and anion vacancies' 0.5 eV."}}, "run_times": {"this_property": ["Our DFT code, r²SCAN single point (12 atoms, 72 k-points): 7 s on 4 vCPUs (Intel Xeon).", "Our DFT code, HSE06 single point with band energies (12 atoms, 90 k-points, bands at 1 k-point): 43 s on 16 vCPUs (Intel Xeon).", "Our DFT code, r²SCAN single point with band energies (12 atoms, 160 k-points, bands at 4 k-points): 13 s on 4 vCPUs (Intel Xeon).", "Our DFT code, r²SCAN DFPT Γ-point phonons, permittivity and Born charges with their ground state (12 atoms, 120 k-points, further k-points of its own for the field's response): 38 s on 16 vCPUs (AMD EPYC).", "Our DFT code, r²SCAN DFPT Γ-point phonons with their ground state (12 atoms, 480 k-points): 62 s on 16 vCPUs (AMD EPYC).", "pydefect, finite-size charge corrections, 64 runs: 2 to 9 s each on 4 vCPUs, summing to 3.0 min.", "Its runs, timed or not, include those on the perfect crystal, and the semilocal search for the defect's structures."]}}